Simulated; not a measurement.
{"formula": "YNi3Ga4", "space_group": "P4/mmm", "property": "relaxed structure and formation energy", "method": {"name": "r²SCAN", "program": "dft", "known_error": "On alloys and other crystals with few anions or none in our tests, it missed measured formation enthalpies by 0.05 eV per atom and volumes by 1.5% on average. Its competing phases and elements may have used any of our builds. Put on one zero, their energies agreed within 0.13 meV per atom in nine of ten, but about one magnetic run in fifty ended in another state."}, "notes": ["A learned potential took the relaxation's first steps, and DFT finished it. No distortion of lower symmetry was looked for, except any that an order of spins or orbitals brings, so the crystal may be unstable against one.", "The hull is built from a list of measured and predicted phases of these elements, in the same method. Most of those were relaxed by a learned potential and then loosely by DFT, which in a few left the potential's cell as it was.", "In our tests the cohesive energies of 22 transition metals missed by 0.4 eV per atom on average, and a compound carries its elements' errors in proportion.", "The states at the Fermi level are averaged over about 0.1 eV.", "A label such as Ni1 counts that element's sites, in the structure's order.", "The formation energy is relative to hcp Y (ferromagnetic in r²SCAN, unlike the real metal; the moments lower that metal by about 40 meV per Y atom), ferromagnetic fcc Ni and α-Ga.", "Our list of phases has no other structure of this formula, so none was compared."], "structure": {"cell": {"a": 3.996, "c": 7.795}, "sites": [["Y", "1a", 0, 0, 0], ["Ni", "1b", 0, 0, 0.5], ["Ni", "2h", 0.5, 0.5, 0.1474], ["Ga", "4i", 0, 0.5, 0.3228]], "relaxed_in": "r²SCAN", "before_relaxation": {"source": "a calculated one from the Alexandria database", "space_group": "P4/mmm", "cell": {"a": 4.074, "c": 7.764}, "sites": [["Y", "1a", 0, 0, 0], ["Ni", "1b", 0, 0, 0.5], ["Ni", "2h", 0.5, 0.5, 0.1483], ["Ga", "4i", 0, 0.5, 0.3211]]}}, "values": {"formation_energy_eV_per_atom": -0.46, "energy_above_hull_meV_per_atom": 96, "cohesive_energy_eV_per_atom": 4.14, "band_gap_eV": 0.0, "states_at_fermi_level_per_eV_per_atom": 0.55, "unenhanced_sommerfeld_coefficient_mJ_per_K2_per_mol_of_atoms": 1.3, "density_g_per_cm3": 7.26, "volume_Å3_per_atom": 15.56, "magnetic_order": "none", "dimensions_of_bonding": 3, "is_polar": false, "nearest_neighbours_Å": {"Ni–Ni": 2.3, "Ni–Ga": 2.42, "Y–Ni": 3.05}, "neighbours": {"Y": "8 Ni at 3.05 Å and 8 Ga at 3.21 Å", "Ni1": "8 Ga at 2.43 Å [cube]", "Ni2": "1 Ni at 2.30 Å, 4 Ga at 2.42 Å and 4 Y at 3.05 Å", "Ga": "4 Ni (2 at 2.42 and 2 at 2.43 Å), 5 Ga (1 at 2.76 and 4 at 2.83 Å) and 2 Y at 3.21 Å"}, "shortest_distances_of_other_pairs_Å": {"Y–Y": 4.0}, "lowest_mixture_of_other_formulas": [{"formula": "Y2Ni3Ga5", "space_group": "Ibam", "share_of_atoms": 0.625, "formation_energy_eV_per_atom": -0.649, "structure_is_from": "Alexandria"}, {"formula": "NiGa", "space_group": "P6/mmm", "share_of_atoms": 0.375, "formation_energy_eV_per_atom": -0.402, "structure_is_by_analogy": true}], "energy_above_that_mixture_meV_per_atom": 96}, "notes_on_the_results": {"notes": ["The NiGa in the mixture lies 41 meV per atom below a measured form, which is in space group Pm-3m (COD 1523760).", "No lower state came from starting with parallel or opposed spins."]}, "run_times": {"relaxation_and_ground_state": ["The learned potential PET-OMat, first guess at the structure, which DFT may not use (8 atoms): 9 s on 4 vCPUs (AMD EPYC).", "r²SCAN single point, 11 runs: from 11 s (8 atoms, 294 k-points, light settings) to 48 s (16 atoms, 150 k-points, spin-polarised, light settings) on 4 vCPUs (Intel Xeon), summing to 4.2 min.", "r²SCAN single point, 2 runs (16 atoms, 196 k-points, spin-polarised, light settings): 7 to 11 s each on 16 vCPUs (AMD EPYC).", "r²SCAN relaxation (8 atoms, 294 k-points, 6 steps): 23 s on 4 vCPUs (Intel Xeon).", "r²SCAN single point with band energies (8 atoms, 384 k-points, bands at 178 k-points): 26 s on 4 vCPUs (Intel Xeon).", "Together these used 26 vCPU-minutes."]}}